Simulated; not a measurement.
{"layers_of": "H", "formula": "H", "series": "Only the coverage changes.", "face": "CoSi₂(111)", "about": "Part of a network of reactions for the thermal atomic layer deposition of CoSi2 on itself. The slab was cut from the crystal at rev-vdW-DF2's lattice (a = 5.349 Å), and is 10.7 Å thick, with its lowest 50% of atoms held and Si outermost. In rev-vdW-DF2 it had the lowest surface energy of 18 endings of 9 low-index faces that aren't polar, each in its smallest cell, at chemical potentials midway between those of the film's equilibria with its two neighbouring solids. In rev-vdW-DF2's tests of this slab with Cl, CO and an adatom, a finer k-mesh than the energies' moved an energy of adsorption by up to 0.02 eV (1.6%), a wider cell (where the site was the same) by 0.01 eV (1.2%), and more held layers by 0.09 eV (7.5%), where the percentages are of those energies' mean size.", "method": "Plane-wave PAW DFT in our DFT code. rev-vdW-DF2 made the structures and vibrations, from starts that learned potentials proposed, and r²SCAN+rVV10, optB88-vdW and RPBE are single points on those structures. optB88-vdW is close kin to rev-vdW-DF2, so their agreement shows little. RPBE has no dispersion, so it binds large fragments too weakly, to the slab and to each other. A star marks what is adsorbed. Energies are electronic, with no zero-point energy unless they say so. PET-MAD ran with D3 dispersion. The slab is Co36Si72, with its lowest 54 atoms held, in a cell of 1.12 nm² by 25 Å, with a dipole correction. Its k-mesh is 2×2 shifted for structures and 3×3 shifted for energies, which are extrapolated from a Gaussian smearing of 0.2 eV. Each energy had a search for lower electronic states. rev-vdW-DF2's also tested for a magnet, and the other methods have spin only where it found one. Each layer is the lowest that was found with every copy whole and touching the slab, and with no atom of the slab over about 1.8 Å from its site. It has to repeat with the cell, so an order that doesn't fit is missed. Copies may not come within bonding distance, of about 1.25 single bonds, except by metal, Si or B atoms, or as bare P. Nothing here tests a layer against breaking up, or against a compound of the film.", "known_errors": ["Against 9 binding energies of H, O and small molecules on Ru, Rh and Ir, derived from measurements, the mean absolute error was 0.33 eV (29% of the mean size) in rev-vdW-DF2, 0.49 (43%) in r²SCAN+rVV10, 0.33 (29%) in optB88-vdW and 0.29 (25%) in RPBE. In rev-vdW-DF2, all of them were too strong. RPBE's error is mostly that of NH₃ and two alkanes, which it binds too weakly or not at all. In rev-vdW-DF2, 7 differences between them of over 0.2 eV (0.61 on average) were 25% off, and 100% had the right sign. So rev-vdW-DF2 missed our pass mark (0.2 eV and 25%, with differences under 50% off and 85% right in sign). Trends between faces are barely tested. No measured case had a halogen, a precursor or a large ligand, or was on Mo or a compound.", "Against the 7 densest layers seen in vacuum on Ru and Rh, the mean absolute error was 0.10 of a layer (17% of the mean size) in rev-vdW-DF2, 0.14 (23%) in r²SCAN+rVV10, 0.10 (17%) in optB88-vdW and 0.08 (14%) in RPBE. Ours end where one more molecule binds by under 30 kT, partly at assumed temperatures, and Cl's and Br's were 56% and 31% too dense in rev-vdW-DF2, though slow sticking may limit the measured ones. Against 2 measured falls of binding with coverage on Ru, the mean absolute error was 0.18 eV (41% of the mean size) in rev-vdW-DF2, 0.15 (34%) in r²SCAN+rVV10, 0.18 (40%) in optB88-vdW and 0.07 (16%) in RPBE. So rev-vdW-DF2 met our pass mark (20% in the layers, and 0.2 eV and 50% in the falls). No measured case was of a large ligand, or on Mo or a compound.", "For 42 random fragments and faces, a search twice as long from another seed differed by 0.010 eV a copy on average over 216 counts (4% of their mean change with coverage), and 0.24 at worst, where no atom of the slab had moved by over 0.8 Å. Where one had, it was 0.037 eV a copy on average over 69 counts (11% of their mean change with coverage), and 0.23 at worst.", "In 54 random cases with no spin in the narrower cells, VASP's r²SCAN+rVV10 gave the changes in a copy's mean energy with coverage within 0.011 eV of this program's on average (2.4% of their mean size), and 0.05 eV at worst."], "search": "At each count the learned potential PET-MAD began 64 to 80 relaxations, of ordered and random arrangements and of changes to the lowest. Another learned potential also ranked the lowest, with short anneals. DFT relaxed up to 4 of each count, and a lower one may exist.", "reaction": "½ H2(g) → H*", "how_to_read": "A further copy's energy is the mean for those added since the row before. Structures have z from the clean slab's highest atom. Only the last listed copy vibrates, with everything else still, and it needn't be a typical one.", "clean_face_in_rev-vdW-DF2": {"sides_Å": [[11.35, 0.0], [-5.67, 9.83]], "repeats_of_its_smallest_cell": 9, "work_function_eV": 5.15, "highest_atoms_Å": "Si 0.03 2.17 -1.44; Si -1.86 5.44 -1.44; Si -3.75 8.72 -1.44; Si 3.81 2.17 -1.44; Si 1.92 5.44 -1.44; Si 0.03 8.72 -1.44; Si 7.59 2.17 -1.44; Si 5.70 5.44 -1.44; Si 3.81 8.72 -1.44; Co 1.92 1.08 -0.68; Co 0.03 4.35 -0.68; Co -1.86 7.63 -0.68; Co 5.70 1.08 -0.68; Co 3.81 4.35 -0.68; Co 1.92 7.63 -0.68; Co 9.48 1.08 -0.68; Co 7.59 4.35 -0.68; Co 5.70 7.63 -0.68; Si 11.37 -0.01 0.00; Si 9.48 3.26 0.00; Si 7.59 6.54 0.00; Si 3.80 -0.01 0.00; Si 1.91 3.26 0.00; Si 0.02 6.54 0.00; Si 7.59 -0.01 0.00; Si 5.70 3.26 0.00; Si 3.80 6.54 0.00"}, "layers": [{"copies": 1, "per_nm²": 0.9, "in_rev-vdW-DF2": {"copies_by_their_bonds": {"H to 1 Co and 1 Si": 1}, "bonds_to_the_slab_Å": {"H–Co": "1.61", "H–Si": "1.73"}, "mean_bader_charge_e": -0.4, "work_function_eV": 5.08, "largest_move_of_a_slab_atom_Å": 0.11, "the_last_copy's_wavenumbers_cm-1": "468 875 1491", "structure_Å": "H 5.06 0.72 0.86"}}, {"copies": 3, "per_nm²": 2.7, "mean_of_all_copies_eV": {"rev-vdW-DF2": -0.39, "r²SCAN+rVV10": -0.56, "optB88-vdW": -0.34, "RPBE": -0.3}, "in_rev-vdW-DF2": {"copies_by_their_bonds": {"H to 1 Co and 1 Si": 3}, "bonds_to_the_slab_Å": {"H–Co": "1.61 to 1.62", "H–Si": "1.70 to 1.71"}, "to_the_nearest_other_copy_Å": "2.48", "mean_bader_charge_e": -0.43, "work_function_eV": 4.91, "largest_move_of_a_slab_atom_Å": 0.12, "the_last_copy's_wavenumbers_cm-1": "545 971 1535", "structure_Å": "H 5.68 1.84 0.87; H 6.92 3.99 0.87; H 4.44 3.99 0.87"}}, {"copies": 6, "per_nm²": 5.4, "mean_of_all_copies_eV": {"rev-vdW-DF2": -0.33, "r²SCAN+rVV10": -0.51, "optB88-vdW": -0.28, "RPBE": -0.24}, "in_rev-vdW-DF2": {"copies_by_their_bonds": {"H to 1 Co and 1 Si": 6}, "bonds_to_the_slab_Å": {"H–Co": "1.61", "H–Si": "1.70 to 1.71"}, "to_the_nearest_other_copy_Å": "2.45 to 2.47", "mean_bader_charge_e": -0.43, "work_function_eV": 4.6, "largest_move_of_a_slab_atom_Å": 0.14, "the_last_copy's_wavenumbers_cm-1": "542 980 1545", "structure_Å": "H 5.65 1.87 0.87; H 6.88 4.00 0.87; H 4.43 3.99 0.87; H 1.22 7.28 0.84; H -0.02 5.13 0.84; H -1.25 7.27 0.84"}}, {"copies": 9, "per_nm²": 8.1, "mean_of_all_copies_eV": {"rev-vdW-DF2": -0.27, "r²SCAN+rVV10": -0.44, "optB88-vdW": -0.23, "RPBE": -0.18}, "in_rev-vdW-DF2": {"copies_by_their_bonds": {"H to 1 Co and 1 Si": 8, "H to 1 Si": 1}, "bonds_to_the_slab_Å": {"H–Co": "1.60 to 1.62", "H–Si": "1.50 to 1.72"}, "to_the_nearest_other_copy_Å": "2.47 to 3.35", "mean_bader_charge_e": -0.44, "work_function_eV": 4.48, "largest_move_of_a_slab_atom_Å": 0.15, "the_last_copy_is_bonded": "H to 1 Si", "the_last_copy's_wavenumbers_cm-1": "580 602 2015", "structure_Å": "H 2.48 0.72 0.83; H 6.33 7.32 0.86; H 5.63 1.86 0.86; H 6.87 4.02 0.86; H 1.20 7.28 0.84; H -0.04 5.11 0.81; H -1.26 7.27 0.83; H 4.39 4.00 0.84; H 1.84 3.28 1.62"}}, {"copies": 12, "per_nm²": 10.8, "mean_of_all_copies_eV": {"rev-vdW-DF2": -0.28, "r²SCAN+rVV10": -0.43, "optB88-vdW": -0.25, "RPBE": -0.19}, "in_rev-vdW-DF2": {"copies_by_their_bonds": {"H to 1 Co and 1 Si": 9, "H to 1 Si": 3}, "bonds_to_the_slab_Å": {"H–Co": "1.60 to 1.61", "H–Si": "1.50 to 1.73"}, "to_the_nearest_other_copy_Å": "2.47 to 2.71", "mean_bader_charge_e": -0.47, "work_function_eV": 4.57, "largest_move_of_a_slab_atom_Å": 0.13, "the_last_copy_is_bonded": "H to 1 Si", "the_last_copy's_wavenumbers_cm-1": "592 602 2015", "structure_Å": "H 2.52 7.27 0.82; H 8.20 4.02 0.82; H 4.98 7.25 0.85; H 9.45 1.89 0.85; H 3.75 5.08 0.78; H -1.91 8.39 0.81; H 5.01 0.72 0.81; H -0.62 4.03 0.78; H 2.53 0.72 0.82; H 0.00 6.52 1.60; H 5.61 3.28 1.60; H 1.89 3.32 1.59"}}, {"copies": 15, "per_nm²": 13.5, "mean_of_all_copies_eV": {"rev-vdW-DF2": -0.28, "r²SCAN+rVV10": -0.4, "optB88-vdW": -0.26, "RPBE": -0.18}, "in_rev-vdW-DF2": {"copies_by_their_bonds": {"H to 1 Co and 1 Si": 9, "H to 1 Si": 6}, "bonds_to_the_slab_Å": {"H–Co": "1.60", "H–Si": "1.50 to 1.73"}, "to_the_nearest_other_copy_Å": "2.54 to 2.74", "mean_bader_charge_e": -0.49, "work_function_eV": 4.83, "largest_move_of_a_slab_atom_Å": 0.13, "the_last_copy_is_bonded": "H to 1 Co and 1 Si", "the_last_copy's_wavenumbers_cm-1": "602 880 1590", "structure_Å": "H 3.79 0.00 1.59; H 9.46 3.27 1.59; H 3.79 6.55 1.59; H 5.68 8.36 0.78; H 5.68 1.81 0.78; H 0.00 5.08 0.78; H 7.57 0.00 1.59; H 1.89 3.27 1.59; H -3.78 6.55 1.59; H 1.27 0.73 0.78; H 6.95 4.01 0.78; H 1.27 7.28 0.78; H 10.08 0.73 0.78; H 4.41 4.01 0.78; H -1.26 7.28 0.78"}}, {"copies": 18, "per_nm²": 16.1, "mean_of_all_copies_eV": {"rev-vdW-DF2": -0.2, "r²SCAN+rVV10": -0.32, "optB88-vdW": -0.18, "RPBE": -0.11}, "in_rev-vdW-DF2": {"copies_by_their_bonds": {"H to 1 Si": 7, "H to 1 Co and 1 Si": 7, "H to 1 Co": 4}, "bonds_to_the_slab_Å": {"H–Co": "1.49 to 1.61", "H–Si": "1.50 to 1.89"}, "to_the_nearest_other_copy_Å": "1.81 to 2.44", "mean_bader_charge_e": -0.44, "work_function_eV": 4.82, "largest_move_of_a_slab_atom_Å": 0.25, "the_last_copy_is_bonded": "H to 1 Co and 1 Si", "the_last_copy's_wavenumbers_cm-1": "502 709 1914", "structure_Å": "H 9.37 3.23 1.57; H -2.13 7.41 0.78; H -0.15 4.51 0.79; H 0.03 6.62 1.63; H 4.53 3.91 0.83; H 5.68 1.77 0.75; H 5.68 8.35 0.77; H 3.96 6.70 1.63; H 10.05 0.71 0.77; H 7.56 0.08 1.55; H 4.07 -0.17 1.65; H 2.96 4.84 0.72; H 1.13 0.68 0.85; H 2.00 7.62 0.79; H 1.68 3.26 1.70; H 7.41 6.44 1.60; H 6.97 3.98 0.76; H 2.81 1.35 0.72"}}, {"copies": 24, "per_nm²": 21.5, "mean_of_all_copies_eV": {"rev-vdW-DF2": -0.09, "r²SCAN+rVV10": -0.19, "optB88-vdW": -0.06, "RPBE": 0.01}, "in_rev-vdW-DF2": {"copies_by_their_bonds": {"H to 1 Si": 9, "H to 1 Co and 1 Si": 9, "H to 1 Co": 6}, "bonds_to_the_slab_Å": {"H–Co": "1.49 to 1.53", "H–Si": "1.51 to 1.80"}, "to_the_nearest_other_copy_Å": "1.67 to 2.08", "mean_bader_charge_e": -0.42, "work_function_eV": 4.72, "largest_move_of_a_slab_atom_Å": 0.24, "the_last_copy_is_bonded": "H to 1 Co and 1 Si", "the_last_copy's_wavenumbers_cm-1": "516 821 1917", "structure_Å": "H -1.90 3.39 1.65; H 3.77 0.11 1.66; H 3.77 6.66 1.66; H 0.05 3.41 0.63; H 0.05 9.96 0.63; H 5.73 6.68 0.63; H 1.79 6.69 0.63; H 7.45 3.41 0.63; H -3.89 9.97 0.63; H 1.87 8.35 0.78; H 7.55 5.08 0.78; H 1.87 1.80 0.78; H 5.71 1.80 0.78; H 5.70 8.35 0.78; H 0.03 5.08 0.78; H 11.13 0.30 1.68; H -0.21 6.85 1.68; H 5.46 3.57 1.68; H 7.76 6.85 1.68; H 2.08 3.57 1.68; H 7.76 0.30 1.68; H 3.76 4.81 0.71; H 9.43 1.54 0.71; H -1.91 8.09 0.71"}}, {"copies": 26, "per_nm²": 23.3, "mean_of_all_copies_eV": {"rev-vdW-DF2": -0.03, "r²SCAN+rVV10": -0.13, "optB88-vdW": 0.0, "RPBE": 0.07}, "in_rev-vdW-DF2": {"copies_by_their_bonds": {"H to 1 Co and 1 Si": 12, "H to 1 Si": 9, "H to 1 Co": 5}, "bonds_to_the_slab_Å": {"H–Co": "1.47 to 1.59", "H–Si": "1.51 to 1.88"}, "to_the_nearest_other_copy_Å": "1.64 to 2.32", "copies_under_a_slab_atom": 1, "mean_bader_charge_e": -0.42, "work_function_eV": 4.58, "largest_move_of_a_slab_atom_Å": 0.45, "the_last_copy_is_bonded": "H to 1 Co and 1 Si", "the_last_copy's_wavenumbers_cm-1": "536 1362 1752", "structure_Å": "H -2.04 2.97 1.70; H 3.58 -0.50 1.58; H 3.43 6.39 1.73; H -0.63 4.00 0.77; H 4.96 0.71 0.76; H 4.89 7.49 0.82; H 1.16 7.28 0.76; H 7.02 3.80 0.82; H 1.25 0.75 0.78; H 2.58 8.11 0.64; H 8.40 4.90 0.59; H 2.76 1.47 0.64; H 6.44 1.42 0.64; H 6.55 8.10 0.60; H 0.76 4.94 0.64; H 10.99 0.04 1.70; H -0.55 6.63 1.58; H 5.36 3.04 1.73; H -4.22 6.31 1.85; H 1.62 3.12 1.75; H 7.54 -0.03 1.66; H 4.65 4.85 0.63; H 9.09 0.91 0.72; H -2.60 7.25 0.67; H -3.22 6.89 -1.54; H 3.15 4.02 0.79"}}], "denser_layers": "The search stopped at our limit of 24 copies a nm². The last rows may lie past any real saturation.", "run_times": ["a search for a fragment's layers with the learned potential PET-MAD (134 atoms): 1,707 s on 16 vCPUs (AMD EPYC).", "anneals by molecular dynamics, and relaxations with a learned potential, and not DFT, 9 runs (109 to 134 atoms): 94 to 206 s each on one shared H100.", "relaxations with a learned potential, and not DFT, 9 runs (109 to 134 atoms): 1 to 3 s each on one shared H100.", "rev-vdW-DF2 relaxation of a slab in our DFT code, 37 runs (108 to 134 atoms): 32 to 168 s each on 16 vCPUs (AMD EPYC).", "rev-vdW-DF2 single point on a slab in our DFT code, with a search for lower electronic states, 11 runs (108 to 134 atoms): 21 to 331 s each on 16 vCPUs (AMD EPYC).", "r²SCAN+rVV10 single point on a slab in our DFT code, with a search for lower electronic states, 10 runs (108 to 134 atoms): 135 to 220 s each on 16 vCPUs (AMD EPYC).", "optB88-vdW single point on a slab in our DFT code, with a search for lower electronic states, 10 runs (108 to 134 atoms): 38 to 71 s each on 16 vCPUs (AMD EPYC).", "RPBE single point on a slab in our DFT code, with a search for lower electronic states, 10 runs (108 to 134 atoms): 31 to 48 s each on 16 vCPUs (AMD EPYC).", "rev-vdW-DF2 force constants of an adsorbate by finite differences in our DFT code, 9 runs (109 to 134 atoms): 84 to 136 s each on 16 vCPUs (AMD EPYC)."]}